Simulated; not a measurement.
{"formula": "MgMnTe2", "space_group": "R3m", "property": "orbital make-up of the electronic states", "method": {"name": "r²SCAN+rVV10, with Löwdin's projections of the states", "program": "our DFT code", "known_error": "In our tests on 61 crystals, our DFT code and VASP agreed within 0.05 eV on a centre and 1 point on a share nine times in ten, but another choice of orbitals often changes a share by 10 to 60% of itself, and typically moves a centre by 0.1 eV, or by 0.3 for an early metal's d and 0.7 for a metal's p."}, "notes": ["Our DFT code projects the states on free atoms' orbitals, made orthogonal by Löwdin's method, and our own script averages over energy, so counts and shares are approximate.", "A shell's centre is the mean energy of the middle 80% of its filled states, over all its element's atoms, and its marks are the means around their 10% and 90% points. Its count includes its share of the bonds, so a formally empty shell has one too.", "Energies are from the valence-band top, and states are counted down to −12 eV, or −17 for Te 5s and Te 5p. A shell may have gaps between its marks, so its centre is a mean and needn't be a level. Weight in a distant band can pull a mark far out, and the centre too.", "The shares of the highest filled and the lowest empty state are means over any states that are degenerate with them. Those within 0.3 eV can differ, since a flatter band nearby can outweigh that state.", "The rest of the states lies in shells that aren't named, such as most elements' outer s, or in no orbital, as between the atoms. Most metals' empty p shells aren't projected on, so their neighbours' counts and shares take in part of that weight.", "These states are calculated without spin–orbit coupling, which would split Te 5p.", "The remaining notes are on the crystal's structure and ground state.", "A non-collinear magnetic order, of which none was calculated, may be lower.", "Without a U, the gap in r²SCAN+rVV10 of a compound with moments on an open d shell can be several times too narrow.", "With spin–orbit coupling a gap in r²SCAN+rVV10 is usually too narrow, so it needn't be nearer the real one than the gap without.", "r²SCAN+rVV10 can choose the wrong magnetic order, or give one to a crystal that really has none."], "caution": "The crystal's structure or ground state is in some doubt; see the notes after the results.", "values": {"filled_shells": {"Mn 3d": {"electrons_per_atom": 5.4, "centre_eV": -2.83, "lower_mark_eV": -3.6, "upper_mark_eV": -1.0}, "Te 5s": {"electrons_per_atom": 1.8, "centre_eV": -10.41, "lower_mark_eV": -10.8, "upper_mark_eV": -9.5}, "Te 5p": {"electrons_per_atom": 5.2, "centre_eV": -1.94, "lower_mark_eV": -3.6, "upper_mark_eV": -0.6}}, "shares_within_0.3_eV_of_the_valence_band_top_percent": {"Te 5p": 75, "Mn 3d": 21, "the rest": 4}, "shares_within_0.3_eV_of_the_conduction_band_bottom_percent": {"Mn 3d": 77, "Te 5p": 3, "the rest": 20}, "shares_of_the_highest_filled_state_percent": {"Te 5p": 74, "Mn 3d": 23, "the rest": 3}, "shares_of_the_lowest_empty_state_percent": {"Mn 3d": 68, "Te 5p": 3, "the rest": 29}}, "structure": {"cell": {"a": 4.499, "c": 22.043}, "sites": [["Mg", "3a", 0, 0, 0], ["Mn", "3a", 0, 0, 0.4995], ["Te", "3a", 0, 0, 0.1267], ["Te", "3a", 0, 0, 0.6231]], "relaxed_in": "r²SCAN+rVV10", "starting_structure": "a calculated one from the Alexandria database"}, "ground_state": {"method": "r²SCAN+rVV10", "program": "our DFT code", "energy_above_hull_meV_per_atom": 23, "magnetic_order": "antiferromagnetic"}, "notes_on_the_results": {"notes": ["The remaining notes are on the crystal's structure and ground state.", "In its magnetic order, a distortion strains the crystal by up to 0.4%, which is averaged out in the structure that is given."]}, "run_times": {"this_property": ["Our DFT code, r²SCAN+rVV10 single point with density of states (8 atoms, 144 k-points, 1,352-point k-mesh for the density of states, spin-polarised): 74 s on 16 vCPUs (AMD EPYC)."]}}